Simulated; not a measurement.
{"formula": "V3C2P", "space_group": "P6_3/mmc", "property": "relaxed structure and formation energy", "method": {"name": "r²SCAN", "program": "dft", "known_error": "On alloys and other crystals with few anions or none in our tests, it missed measured formation enthalpies by 0.05 eV per atom and volumes by 1.5% on average. Its competing phases and elements may have used any of our builds. Put on one zero, their energies agreed within 0.13 meV per atom in nine of ten, but about one magnetic run in fifty ended in another state."}, "notes": ["A learned potential took the relaxation's first steps, and DFT finished it. No distortion of lower symmetry was looked for, except any that an order of spins or orbitals brings, so the crystal may be unstable against one.", "The hull is built from a list of measured and predicted phases of these elements, in the same method. Most of those were relaxed by a learned potential and then loosely by DFT, which in a few left the potential's cell as it was.", "In our tests the cohesive energies of 22 transition metals missed by 0.4 eV per atom on average, and a compound carries its elements' errors in proportion.", "The states at the Fermi level are averaged over about 0.1 eV.", "A label such as V1 counts that element's sites, in the structure's order.", "The formation energy is relative to bcc V, graphite and black P (measured enthalpies usually start from red P or else from white P, which lies higher).", "Our list of phases has no other structure of this formula, so none was compared."], "structure": {"cell": {"a": 3.022, "c": 15.647}, "sites": [["V", "2a", 0, 0, 0], ["V", "4f", "1/3", "2/3", 0.1429], ["C", "4f", "1/3", "2/3", 0.5763], ["P", "2b", 0, 0, 0.25]], "relaxed_in": "r²SCAN", "before_relaxation": {"source": "a calculated one from the Open Quantum Materials Database", "space_group": "P6_3/mmc", "cell": {"a": 3.019, "c": 15.762}, "sites": [["V", "2a", 0, 0, 0], ["V", "4f", "1/3", "2/3", 0.1424], ["C", "4f", "1/3", "2/3", 0.5758], ["P", "2b", 0, 0, 0.25]]}}, "values": {"formation_energy_eV_per_atom": -0.664, "energy_above_hull_meV_per_atom": 60, "cohesive_energy_eV_per_atom": 6.1, "band_gap_eV": 0.0, "states_at_fermi_level_per_eV_per_atom": 0.67, "unenhanced_sommerfeld_coefficient_mJ_per_K2_per_mol_of_atoms": 1.59, "density_g_per_cm3": 5.58, "volume_Å3_per_atom": 10.31, "magnetic_order": "none", "dimensions_of_bonding": 3, "is_polar": false, "nearest_neighbours_Å": {"V–C": 2.03, "V–P": 2.42}, "neighbours": {"V1": "6 C at 2.11 Å and 12 V (6 at 2.84 and 6 at 3.02 Å) [VC₆ octahedron]", "V2": "3 C at 2.03 Å, 3 P at 2.42 Å and 10 V (3 at 2.84, 6 at 3.02 and 1 at 3.35 Å) [VC₃P₃ octahedron, angles 77 to 96°]", "C": "6 V (3 at 2.03 and 3 at 2.11 Å)", "P": "6 V at 2.42 Å"}, "lowest_mixture_of_other_formulas": [{"formula": "V2CP", "space_group": "P6_3/mmc", "share_of_atoms": 0.667, "formation_energy_eV_per_atom": -0.783, "structure_is_from": "the Materials Project"}, {"formula": "V6C5", "space_group": "P3_112", "share_of_atoms": 0.306, "formation_energy_eV_per_atom": -0.662, "structure_is_from": "the Materials Project"}, {"formula": "C", "share_of_atoms": 0.028}], "energy_above_that_mixture_meV_per_atom": 60}, "notes_on_the_results": {"notes": ["Through its 6 C, V1 shares edges with 12 V, and corners with 6 V (V–C–V 176°). Through its 3 C and 3 P, V2 shares a face with 1 V, edges with 9 V, and corners with 9 V (V–C/P–V 138 to 176°).", "No lower state came from starting with parallel or opposed spins."]}, "run_times": {"relaxation_and_ground_state": ["The learned potential PET-OMat, first guess at the structure, which DFT may not use (12 atoms): 12 s on 4 vCPUs (AMD EPYC).", "r²SCAN single point, 12 runs (12 atoms): from 8 s (432 k-points, light settings) to 28 s (432 k-points, spin-polarised, light settings) on 4 vCPUs (Intel Xeon), summing to 3.6 min.", "r²SCAN single point, 4 runs (24 atoms, 216 k-points, spin-polarised, light settings): 8 to 14 s each on 16 vCPUs (AMD EPYC), summing to 47 s.", "r²SCAN relaxation (12 atoms, 441 k-points, 6 steps): 7 s on 16 vCPUs (AMD EPYC).", "r²SCAN single point with band energies (12 atoms, 507 k-points, bands at 174 k-points): 6 s on 16 vCPUs (AMD EPYC).", "Together these used 31 vCPU-minutes."]}}